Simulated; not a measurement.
{"formula": "CaAc2PtO6", "space_group": "P2_1/c", "property": "relaxed structure and formation energy", "method": {"name": "r²SCAN", "program": "dft", "known_error": "On oxides and halides in our tests, it missed measured formation enthalpies by 0.07 eV per atom and volumes by 1% on average."}, "notes": ["A learned potential took the relaxation's first steps, and DFT finished it. No distortion of lower symmetry was looked for, except any that an order of spins or orbitals brings, so the crystal may be unstable against one.", "The values with spin–orbit coupling rest on a further run, with no atom moved. All the others leave it out.", "The hull is built from a list of measured and predicted phases of these elements, in the same method. Most of those were relaxed by a learned potential and then loosely by DFT, which in a few left the potential's cell as it was.", "In our tests the cohesive energies of 22 transition metals missed by 0.4 eV per atom on average, and a compound carries its elements' errors in proportion.", "A label such as O1 counts that element's sites, in the structure's order.", "The formation energy is relative to fcc Ca, fcc Pt, fcc Ac and O₂ molecules.", "Our list of phases has no other structure of this formula, so none was compared.", "Actinium has no stable isotope, so this crystal is radioactive.", "In our tests on compounds of Rh, Ir, Pd, Pt or Au with oxygen or a halogen, the gap in r²SCAN was typically 30 to 50% narrower than HSE06's, which may itself be too wide.", "With spin–orbit coupling a gap in r²SCAN is usually too narrow, so it needn't be nearer the real one than the gap without."], "values": {"formation_energy_eV_per_atom": -2.776, "energy_above_hull_meV_per_atom": 0, "cohesive_energy_eV_per_atom": 5.96, "band_gap_eV": 2.88, "gap_is_direct": false, "least_direct_gap_eV": 2.9, "density_g_per_cm3": 9.06, "volume_Å3_per_atom": 14.4, "magnetic_order": "none", "formation_energy_with_spin_orbit_eV_per_atom": -2.782, "band_gap_with_spin_orbit_eV": 2.76, "least_direct_gap_with_spin_orbit_eV": 2.76, "dimensions_of_bonding": 3, "is_polar": false, "nearest_neighbours_Å": {"Pt–O": 2.03, "Ca–O": 2.25, "Ac–O": 2.52}, "neighbours": {"Ca": "6 O (2 at 2.25, 2 at 2.26 and 2 at 2.27 Å) [CaO₆ octahedron]", "Pt": "6 O at 2.03 Å [PtO₆ octahedron]", "Ac": "8 O at 2.52 to 2.95 Å [2 more O at 3.39 to 3.44 Å]", "O1": "1 Pt at 2.03 Å, 1 Ca at 2.25 Å and 2 Ac at 2.52 and 2.62 Å", "O2": "1 Pt at 2.03 Å, 1 Ca at 2.26 Å and 3 Ac (1 at 2.54, 1 at 2.78 and 1 at 2.95 Å)", "O3": "1 Pt at 2.03 Å, 1 Ca at 2.27 Å and 3 Ac (1 at 2.55, 1 at 2.77 and 1 at 2.93 Å)"}, "shortest_distances_of_other_pairs_Å": {"Pt–Ac": 3.41, "Ca–Ac": 3.41}, "lowest_mixture_of_other_formulas": [{"formula": "Ac5Pt2O12", "space_group": "C2/m", "share_of_atoms": 0.428, "formation_energy_eV_per_atom": -2.675, "structure_is_from": "Alexandria"}, {"formula": "Ac3PtO6", "space_group": "P2/m", "share_of_atoms": 0.265, "formation_energy_eV_per_atom": -2.91, "structure_is_by_analogy": true}, {"formula": "Ca6PtO8", "space_group": "Fm-3m", "share_of_atoms": 0.25, "formation_energy_eV_per_atom": -2.756, "structure_is_by_analogy": true}, {"formula": "Ac4Pt6O19", "space_group": "I23", "share_of_atoms": 0.057, "formation_energy_eV_per_atom": -1.816, "structure_is_from": "Alexandria"}], "energy_above_that_mixture_meV_per_atom": -67}, "structure": {"cell": {"a": 5.837, "b": 5.947, "c": 10.109, "beta": 124.85}, "sites": [["Ca", "2a", 0, 0, 0], ["Pt", "2d", 0.5, 0, 0.5], ["Ac", "4e", 0.261, 0.0454, 0.7503], ["O", "4e", 0.1782, 0.0253, 0.2645], ["O", "4e", 0.2672, 0.6962, 0.0449], ["O", "4e", 0.3562, 0.2225, 0.0483]], "relaxed_in": "r²SCAN", "before_relaxation": {"source": "a calculated one from the Alexandria database", "space_group": "P2_1/c", "cell": {"a": 5.856, "b": 6.043, "c": 10.163, "beta": 124.7}, "sites": [["Ca", "2a", 0, 0, 0], ["Pt", "2d", 0.5, 0, 0.5], ["Ac", "4e", 0.2629, 0.0519, 0.7498], ["O", "4e", 0.1706, 0.0322, 0.2645], ["O", "4e", 0.2653, 0.6931, 0.0478], ["O", "4e", 0.3646, 0.2194, 0.0525]]}}, "notes_on_the_results": {"notes": ["Through its 6 O, Ca shares faces with 2 Ac, edges with 4 Ac, and corners with 6 Pt and 2 Ac. Through its 6 O, Pt shares faces with 2 Ac, edges with 4 Ac, and corners with 6 Ca and 2 Ac. Through its 8 O, Ac shares faces with 1 Ca and 1 Pt, edges with 2 Ca, 2 Pt and 4 Ac, and corners with 1 Ca, 1 Pt and 6 Ac.", "No moments survive from a start with parallel spins.", "The band gap is indirect, from the zone-boundary point k = (0.5, 0, 0) to the zone-boundary point k = (0.5, 0.5, −0.5). The least direct gap lies at the zone-boundary point k = (0.5, 0.5, −0.5). Here k is in the reciprocal axes of the conventional cell."]}, "run_times": {"relaxation_and_ground_state": ["The learned potential PET-MAD, first guess at the structure, which DFT may not use (20 atoms): 12 s on 4 vCPUs (AMD EPYC).", "r²SCAN single point, 2 runs (20 atoms): 19 s (24 k-points) and 53 s (36 k-points, spin-polarised) on 4 vCPUs (Intel Xeon).", "r²SCAN single point (20 atoms, 140 k-points): 25 s on 16 vCPUs (Intel Xeon).", "r²SCAN relaxation (20 atoms, 36 k-points, 6 steps): 44 s on 16 vCPUs (Intel Xeon).", "r²SCAN single point with band energies, 2 runs (20 atoms, 36 k-points): 19 s (bands at 66 k-points) and 36 s (bands at 97 k-points) on 16 vCPUs (Intel Xeon).", "r²SCAN+SOC single point with band energies, 2 runs (20 atoms, 24 k-points): 81 s (bands at 13 k-points) and 17 min (with a search for the band edges over many further k-points) on 16 vCPUs (Intel Xeon).", "Together these used 5.5 vCPU-hours."]}}